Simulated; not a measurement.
{"formula": "SrGeS3", "space_group": "C2/m", "property": "effective masses", "method": {"name": "r²SCAN+rVV10 without spin–orbit coupling or phonons, as the bare bands' conductivity masses, averaged over each edge's carriers at 300 K", "program": "The DFT code and BoltzTraP2 26.3.1", "known_error": "In our tests against HSE06 with spin–orbit coupling, r²SCAN's mean masses were 8% off for the electrons of 12 semiconductors and 13% off for the holes of nine, which were mostly too light."}, "notes": ["A carrier's mass is the harmonic mean over directions.", "The distance to the next band is the least at one k-point, among the states within 0.1 eV of the edge.", "Coordinates of k are in the reciprocal axes of the conventional cell.", "The remaining notes are on the crystal's structure and ground state.", "The gap in r²SCAN+rVV10 is typically 20 to 30% too narrow, by our tests."], "values": {"electron_mass_mₑ": 0.92, "electron_masses_by_direction_mₑ": {"normal to the bc plane": 0.69, "along b": 0.88, "along c": 1.5}, "electron_density_of_states_mass_mₑ": 3.4, "effective_density_of_conduction_states_at_300_K_per_cm3": 1.6e+20, "conduction_bottom_at": "zone-boundary point k = (0.5, 0.5, 0)", "distance_to_the_next_conduction_band_eV": 0.14, "hole_mass_mₑ": 1.1, "hole_masses_by_direction_mₑ": {"at 19° from the normal to the bc plane": 0.83, "at 19° from c": 1.2, "along b": 1.3}, "hole_density_of_states_mass_mₑ": 1.0, "effective_density_of_valence_states_at_300_K_per_cm3": 2.6e+19, "valence_top_at": "zone-boundary point k = (1, 0, 0)", "distance_to_the_next_valence_band_eV": 0.51}, "structure": {"cell": {"a": 11.668, "b": 9.028, "c": 4.565, "beta": 91.8}, "sites": [["Sr", "4i", 0.2101, 0, 0.7528], ["Ge", "4g", 0, 0.3251, 0], ["S", "4i", 0.398, 0, 0.2403], ["S", "8j", 0.1315, 0.2057, 0.2456]], "relaxed_in": "r²SCAN+rVV10", "starting_structure": "a calculated one from the Alexandria database"}, "ground_state": {"method": "r²SCAN+rVV10", "program": "dft", "energy_above_hull_meV_per_atom": 37, "magnetic_order": "none"}, "run_times": {"this_property": ["r²SCAN+rVV10 single point with band energies, 5 runs (10 atoms, 40 k-points): from 7 s (bands at 70 k-points) to 13 s (bands at 320 k-points) on 16 vCPUs (AMD EPYC), summing to 49 s.", "r²SCAN+rVV10 single point with band energies, 2 runs (10 atoms, 40 k-points): 7 s (bands at 8 k-points) and 7 s (bands at 1 k-point) on 4 vCPUs (AMD EPYC).", "BoltzTraP2, band interpolation and Boltzmann transport (10 atoms, 5 bands, 593 irreducible k-points): 33 s on 4 vCPUs (AMD EPYC).", "Together these used 16 vCPU-minutes."]}}